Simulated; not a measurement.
{"formula": "LaFeIrGe2", "space_group": "I-4m2", "property": "Bader charges", "method": {"name": "r²SCAN, with Bader's analysis of the density", "program": "our DFT code", "known_error": "In our tests on over 100 crystals, our DFT code's and VASP's mean charges of an element differed by 0.01 e in the median, and by about 0.3 e at most, in perchlorates, where our DFT code's match a calculation with all the electrons."}, "notes": ["A Bader charge is not an oxidation state: in a salt it's usually smaller, and in an alloy it also counts how the atoms share the space.", "Our own script averages the atoms' charges, and gives any maximum of the density on a bond between two like atoms of a non-metal or metalloid to those atoms.", "Electrons between the atoms, as in an electride, count as an atom's unless the density has a maximum there.", "The values leave out spin–orbit coupling.", "The remaining notes are on the crystal's structure and ground state.", "r²SCAN puts the magnetic metals Cr, Fe and Co too low in energy beside many of their compounds, so one that has been made can seem unstable, most of all where that element is among its competing phases.", "r²SCAN can give a metal moments that are too large, or that the real one lacks, and can choose the wrong order."], "caution": "The crystal's structure or ground state is in some doubt; see the notes after the results.", "values": {"mean_charges_e": {"La": 1.55, "Fe": 0.39, "Ir": -1.14, "Ge": -0.4}, "mean_basin_volumes_Å3": {"La": 21.1, "Fe": 13.0, "Ir": 22.4, "Ge": 18.3}}, "structure": {"cell": {"a": 4.18, "c": 10.657}, "sites": [["La", "2a", 0, 0, 0], ["Fe", "2c", 0, 0.5, 0.25], ["Ir", "2d", 0, 0.5, 0.75], ["Ge", "4e", 0, 0, 0.3735]], "relaxed_in": "r²SCAN", "starting_structure": "a guess, made by putting other elements into a structure that a learned potential had relaxed, and scaling its cell"}, "ground_state": {"method": "r²SCAN", "program": "our DFT code", "energy_above_hull_meV_per_atom": 77, "magnetic_order": "antiferromagnetic"}, "notes_on_the_results": {"notes": ["The remaining notes are on the crystal's structure and ground state.", "In its magnetic order, a distortion strains the crystal by up to 0.7%, which is averaged out in the structure that is given."]}, "run_times": {"this_property": ["Our DFT code, r²SCAN single point with Bader charges (10 atoms, 560 k-points, spin-polarised): 90 s on 16 vCPUs (Intel Xeon)."]}}